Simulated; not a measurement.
{"formula": "BaLaAuSeS2", "space_group": "Cmcm", "property": "point defect", "of": {"defect": "Se vacancy"}, "method": {"name": "HSE06 supercell at one k-point, with the atoms held where r²SCAN+rVV10 left them after a search in PBEsol, and corrected for its size", "program": "VASP 6.6.1, with our DFT code for the band gap and the permittivities, and pydefect 0.10.1 for the correction", "known_error": "Seven anion vacancies' levels were 0.5 eV from measured ones on average."}, "notes": ["Charges from +2 to −2 were calculated, in a supercell of 60 atoms whose images lie 10.9 Å apart. There, at one mean-value k-point, away from Γ, VASP relaxed eleven defect structures with PBEsol, and then, with r²SCAN+rVV10, the best at each charge that the defect held. A relaxation stops, often at its first step in the second functional, once it is predicted to gain under 4 meV more in the first or 8 meV in the second, and that gain is counted. One that runs out of steps may have up to 50 meV left. The size correction (after Kumagai and Oba) uses a static permittivity of 12.2 to 19.1 by axis.", "The remaining notes are on the crystal's structure and ground state.", "The gap in r²SCAN+rVV10 is typically 20 to 30% too narrow, by our tests."], "caution": "Some of these results are doubtful; see the notes after them.", "values": {"host_band_gap_eV": 2.43, "stable_charges": [2, 0, -2], "further_charges_may_be_stable": true, "transition_levels": [{"charges": "+2/0", "above_valence_band_eV": 0.68, "below_conduction_band_eV": 1.75}, {"charges": "0/-2", "above_valence_band_eV": 2.31, "below_conduction_band_eV": 0.12}]}, "structure": {"cell": {"a": 4.231, "b": 13.939, "c": 10.941}, "sites": [["Ba", "4c", 0, 0.2414, 0.25], ["La", "4a", 0, 0, 0], ["Au", "4c", 0, 0.5334, 0.25], ["Se", "4c", 0, 0.9139, 0.25], ["S", "8f", 0, 0.3636, 0.5637]], "relaxed_in": "r²SCAN+rVV10", "starting_structure": "a calculated one from the Open Quantum Materials Database"}, "ground_state": {"method": "r²SCAN+rVV10", "program": "our DFT code", "energy_above_hull_meV_per_atom": 44, "magnetic_order": "none"}, "notes_on_the_results": {"notes": ["VASP then ran HSE06 on five of the defect's structures and on the perfect cell, with the atoms held. Those are the states that were stable in r²SCAN or might become so, and the hybrid hasn't tested any other charge. The valence-band top is the perfect cell's highest level, moved by r²SCAN's step from its k-point to the true top, and the gap of 2.4 eV is HSE06's by our DFT code. These values leave out spin–orbit coupling, which narrows the ground state's gap by 0.02 eV.", "As the Fermi level rises through the gap, the defect's charge goes from +2 to 0, then −2. (+2/0) lies 0.68 eV above the valence-band top and 1.75 eV below the conduction-band bottom. It takes more than one electron at once (negative U), and there the charge +1 lies 0.28 eV higher. (0/−2) lies 2.31 eV above the valence-band top and 0.12 eV below the conduction-band bottom. It takes more than one electron at once, but there the charge −1 lies 0.06 eV higher, so near that a negative U isn't shown.", "Counting from the valence-band top, the study from r²SCAN+rVV10's energies, in the same gap, has (+2/0) at 0.52 eV; (0/−2) at 2.09 eV.", "At a charge of +2, its 2 nearest Au (at first 2.69 Å away) move about 0.2 Å outwards, its 2 nearest La (at first 2.99 Å away) move about 0.1 Å outwards, and its 2 nearest Ba (at first 3.20 Å away) move about 0.1 Å outwards. At a charge of 0, its 2 nearest Au (at first 2.69 Å away) move about 0.85 Å inwards, its 2 nearest La (at first 2.99 Å away) move about 0.05 Å outwards, and its 2 nearest Ba (at first 3.20 Å away) move about 0.05 Å inwards. At a charge of −2, its 2 nearest Au (at first 2.69 Å away) move about 0.75 Å inwards, its 2 nearest La (at first 2.99 Å away) move about 0.15 Å inwards, and its 2 nearest Ba (at first 3.20 Å away) move about 0.15 Å inwards.", "Much of the conduction-band bottom lies on La, whose 4f levels r²SCAN+rVV10 misplaces, so the defect's levels are less sure than usual. That near the conduction-band bottom, and at so high a charge, (0/−2) may not lie in the gap at all, given the error of the correction for the cell's size.", "HSE06 often makes so wide a gap too narrow, by a few tenths of an eV or, in the widest, by over 2 eV, so levels may lie further from one edge or both than is given, and one just inside the true gap may be missed."]}, "run_times": {"this_property": ["Our DFT code, r²SCAN single point, 2 runs (12 atoms): 14 s (48 k-points) and 22 s (144 k-points) on 4 vCPUs (AMD EPYC).", "Our DFT code, r²SCAN single point with band energies (12 atoms, 48 k-points, bands at 52 k-points): 9 s on 16 vCPUs (AMD EPYC).", "Our DFT code, r²SCAN single point with band energies, 2 runs (12 atoms, 48 k-points, bands at 8 k-points): 10 to 19 s each on 4 vCPUs (AMD EPYC).", "Our DFT code, HSE06 single point with band energies (12 atoms, 48 k-points, bands at 2 k-points): 3.4 min on 16 vCPUs (AMD EPYC).", "Our DFT code, r²SCAN single point with band energies (12 atoms, 81 k-points, bands at 4 k-points): 12 s on 4 vCPUs (AMD EPYC).", "Our DFT code, r²SCAN DFPT Γ-point phonons, permittivity and Born charges with their ground state (12 atoms, 81 k-points, further k-points of its own for the field's response): 57 s on 16 vCPUs (AMD EPYC).", "pydefect, finite-size charge corrections, 17 runs: 2 to 4 s each on 4 vCPUs, summing to 40 s.", "Its runs, timed or not, include those on the perfect crystal, and the semilocal search for the defect's structures."]}}